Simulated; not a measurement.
{"fragment": "SiH2F2", "formula": "SiH2F2", "face": "Rh(211)", "about": "Part of a network of reactions for the thermal atomic layer deposition of Rh on itself. The slab was cut from the crystal at rev-vdW-DF2's lattice (a = 3.811 Å), and is 8.4 Å thick, with its lowest 50% of atoms held. It has (111) terraces three atoms wide, between (100) steps. In rev-vdW-DF2's tests of this slab with Cl, CO and an adatom, a finer k-mesh than the energies' moved an energy of adsorption by up to 0.02 eV (1.3%), a wider cell (where the site was the same) by 0.006 eV (0.4%), and more held layers by 0.03 eV (1.7%), where the percentages are of those energies' mean size. The clean slab has no moment in rev-vdW-DF2, but r²SCAN+rVV10 has a magnetic state that is 2 meV an atom lower, which isn't used.", "method": "Plane-wave PAW DFT. rev-vdW-DF2 made the structures and vibrations, from starts that learned potentials proposed, and r²SCAN+rVV10, optB88-vdW and RPBE are single points on those structures. optB88-vdW is close kin to rev-vdW-DF2, so their agreement shows little, and RPBE has no dispersion, so it binds large fragments too weakly. A star marks what is adsorbed. Each fragment is alone in its cell on a clean face, where a film that grows is crowded and rough. Energies are electronic, with no zero-point energy unless they say so. The slab is Rh72, with its lowest 36 atoms held, in a cell of 1.07 nm² by 25 Å, with a dipole correction. Its k-mesh is 2×2 shifted for structures and 3×3 for energies, which are extrapolated from a Gaussian smearing of 0.2 eV. Each energy had a search for lower electronic states. rev-vdW-DF2's also tested for a magnet, and the other methods have spin only where it found one. Free molecules and solids were relaxed in rev-vdW-DF2 too, in cells and meshes of their own, and each method has one cutoff for them and the slab. Atoms count as bonded within 1.22 times the sum of their covalent radii plus 0.1 Å, and hollows of different stacking aren't told apart. Wavenumbers are with the slab held still, so by the reduced mass the stretch of a bond to one of its atoms is too low, by up to about half where that atom is much the lighter.", "search": "The learned potential PET-MAD relaxed 112 starts, which were made by bringing the free molecule down onto the face, and as that could put its centre on the slab, 48 more that were docked. It then tried 64 changes to the lowest. Another learned potential relaxed 144 more starts. DFT relaxed 3 of the proposed structures.", "known_errors": ["Against 9 binding energies of H, O and small molecules on Ru, Rh and Ir, derived from measurements, the mean absolute error was 0.33 eV (29% of the mean size) in rev-vdW-DF2, 0.49 (43%) in r²SCAN+rVV10, 0.33 (29%) in optB88-vdW and 0.29 (25%) in RPBE. In rev-vdW-DF2, all of them were too strong. RPBE's error is mostly that of NH₃ and two alkanes, which it binds too weakly or not at all. In rev-vdW-DF2, 7 differences between them of over 0.2 eV (0.61 on average) were 25% off, and 100% had the right sign. So rev-vdW-DF2 missed our pass mark (0.2 eV and 25%, with differences under 50% off and 85% right in sign). Trends between faces are barely tested. No measured case had a halogen, a precursor or a large ligand, or was on Mo or a compound.", "A random 75 early fragments were searched again, about three times as hard and from another seed. In rev-vdW-DF2 that found a state over 0.1 eV lower (3% of a mean formation energy) in 6 of them, by at most 0.8 eV. The larger ones among them had had about 50 to 65 starts on PET-MAD, where later ones have 112."], "first_starts_that_became_something_else_on_PET-MAD": {"SiF2* + 2 H*": 75, "SiHF2* + H*": 31}, "outcome": "No minimum was found in which it stays whole. In rev-vdW-DF2 the lowest of its starts relaxed to SiF2* + 2 H*.", "run_times": ["a search for a fragment's poses with the learned potential PET-MAD (77 atoms): 819 s on 16 vCPUs (AMD EPYC).", "relaxations with a learned potential, and not DFT (77 atoms): 35 s on one shared H100.", "rev-vdW-DF2 relaxation of a slab, 4 runs (72 to 77 atoms): 34 to 550 s each on 16 vCPUs (AMD EPYC, Intel Xeon).", "rev-vdW-DF2 single point on a slab, with a search for lower electronic states, 2 runs (72 atoms): 25 to 363 s each on 16 vCPUs (AMD EPYC).", "r²SCAN+rVV10 single point on a slab, with a search for lower electronic states (72 atoms): 122 s on 16 vCPUs (AMD EPYC).", "optB88-vdW single point on a slab, with a search for lower electronic states (72 atoms): 38 s on 16 vCPUs (AMD EPYC).", "RPBE single point on a slab, with a search for lower electronic states (72 atoms): 29 s on 16 vCPUs (AMD EPYC)."]}